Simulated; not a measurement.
{"formula": "La4Zn2O", "space_group": "I4/mmm", "property": "electric field gradients and quadrupole couplings", "method": {"name": "r²SCAN", "program": "dft", "known_error": "In our tests on 74 crystals, 83 quadrupole couplings of various elements lay typically 10% from the measured ones, and within 25% four times in five, though small ones can be far off."}, "notes": ["The gradients are for atoms at rest. Vzz is the tensor's principal value of largest size. A coupling is the size of eQVzz/h, for the isotope's tabulated quadrupole moment Q (Stone, IAEA, INDC(NDS)-0833, 2021). A site's number counts its element's sites in the structure's order."], "caution": "Some of these results are doubtful; see the notes after them.", "structure": {"cell": {"a": 5.061, "c": 14.74}, "sites": [["La", "4c", 0, 0.5, 0], ["La", "4e", 0, 0, 0.1839], ["Zn", "4e", 0, 0, 0.3808], ["O", "2a", 0, 0, 0]], "relaxed_in": "r²SCAN", "starting_structure": "a calculated one from the Alexandria database"}, "values": {"sites": {"La1": {"Vzz_1e21_V_per_m2": -7.99, "asymmetry": 0.94, "Vzz_axis": "at right angles to c (towards a neighbouring O)", "isotope": "139La", "quadrupole_coupling_size_MHz": 39.8, "highest_NQR_line_MHz": 7.71}, "La2": {"Vzz_1e21_V_per_m2": -0.47, "asymmetry": 0.0, "Vzz_axis": "along c (along its bonds to O and Zn)", "isotope": "139La", "quadrupole_coupling_size_MHz": 2.32, "highest_NQR_line_MHz": 0.497}, "Zn": {"Vzz_1e21_V_per_m2": 5.22, "asymmetry": 0.0, "isotope": "67Zn", "quadrupole_coupling_size_MHz": 15.4, "highest_NQR_line_MHz": 4.62}, "O": {"Vzz_1e21_V_per_m2": 2.9, "asymmetry": 0.0, "isotope": "17O", "quadrupole_coupling_size_MHz": 1.8, "highest_NQR_line_MHz": 0.539}}}, "ground_state": {"method": "r²SCAN", "program": "dft", "energy_above_hull_meV_per_atom": 40, "magnetic_order": "none"}, "notes_on_the_results": {"notes": ["At Zn and O, a coarser mesh of k-points may change the gradient by up to a quarter, or by 0.04 × 10²¹ V/m² where it is small.", "Where the asymmetry is near 1, Vzz's sign and axis say little."]}, "run_times": {"this_property": ["r²SCAN single point with electric field gradients (7 atoms, 2,048 k-points): 13 s on 16 vCPUs (AMD EPYC).", "r²SCAN single point with electric field gradients (7 atoms, 972 k-points): 25 s on 4 vCPUs (AMD EPYC).", "Together these used 5.1 vCPU-minutes."]}}